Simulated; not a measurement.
{"formula": "BPO4", "space_group": "I-4", "property": "an insulator's onset of absorption, refractive index and limiting solar efficiency", "method": {"name": "an absorption spectrum, starting from the crystal as relaxed in r²SCAN", "program": "dft", "settings": {"gap": "G0W0", "wavelength": 589, "thickness": 500}, "run_in": "r²SCAN", "by_quantity": ["optical gap: r²SCAN with independent particles and G₀W₀'s gap, where absorption reaches 1 per μm; by direct transitions alone, 0.94 eV above the indirect gap", "band gap: G₀W₀ from r²SCAN", "birefringence: r²SCAN with independent particles and G₀W₀'s gap, at 589 nm; in size", "birefringence: r²SCAN with independent particles and G₀W₀'s gap, at long wavelengths; in size", "electronic permittivity: r²SCAN with independent particles and G₀W₀'s gap; a mean over directions", "refractive index: r²SCAN with independent particles and G₀W₀'s gap, at 589 nm; a mean over directions", "refractive index: r²SCAN with independent particles and G₀W₀'s gap, at long wavelengths; a mean over directions"], "in_general": "Direct transitions are summed as independent particles, usually on r²SCAN's bands, and all are moved by one shift, to the chosen method's least direct gap. Excitons, local fields, phonons and spin–orbit coupling are left out. Abbe numbers are typically a quarter too high, and absorption near the edge is often only half the measured. The DFT code gives the shifted dielectric function and the gap's transitions, from few k-points, since it interpolates by k·p theory. Our own scripts work out the absorption, indices, Kane energy and a film's limiting efficiency under NREL's ASTM G173 spectrum.", "caveats": ["A shift to G₀W₀'s gap, with no excitons to draw the absorption back down, tends to make the index and its dispersion too low, most where the gap is wide."]}, "notes": ["A shift to G₀W₀'s gap, with no excitons to draw the absorption back down, tends to make the index and its dispersion too low, most where the gap is wide. Our tests of the index and the Abbe number were with HSE06's gap."], "structure": {"cell": {"a": 4.352, "c": 6.659}, "sites": [["B", "2a", 0, 0, 0], ["P", "2c", 0, 0.5, 0.25], ["O", "8g", 0.1387, 0.2414, 0.1231]], "relaxed_in": "r²SCAN", "starting_structure": "a measured one from the Crystallography Open Database"}, "values": {"photon_energy_at_which_absorption_reaches_1_per_μm_in_eV": "12.19 (by direct transitions alone, 0.94 eV above the indirect gap)", "height_of_the_onset_of_absorption_above_the_band_gap_in_eV": 0.94, "Kane_energy_of_the_transition_across_the_least_direct_gap_in_eV": 0.15, "spread_of_the_onset_of_absorption_between_polarisations_in_eV": 0.03, "absorption_coefficient_at_589_nm_in_per_μm": 0, "limiting_solar_efficiency_of_a_film_500_nm_thick_in_%": 0, "refractive_index_at_589_nm": 1.54, "refractive_index_at_589_nm_if_that_lies_below_the_direct_gap": 1.54, "long-wave_refractive_index_by_independent_particles": 1.53, "electronic_permittivity_by_independent_particles": 2.34, "birefringence_at_589_nm": 0.012, "birefringence_at_589_nm_if_that_lies_below_the_direct_gap": 0.012, "long-wave_birefringence_by_independent_particles": 0.011, "Abbe_number": 131.6, "band_gap_by_G₀W₀_to_which_the_spectrum_is_moved_in_eV": 11.26}, "notes_on_the_results": {"notes": ["Optical spectrum by independent particles, in the DFT code with r²SCAN, without excitons, local fields, phonons or spin–orbit coupling. Every transition is moved up by 3.04 eV, which makes the least direct gap the same as in G₀W₀ from r²SCAN, 11.52 eV. The band gap in G₀W₀ from r²SCAN is 11.26 eV, and without phonons nothing is absorbed between the two.", "The transition across r²SCAN's least direct gap, at Γ, is weak: its Kane energy 2|p|²/m is 0.15 eV, as a mean over polarisations (0.22 across c and 0.00 along c). That is summed over the 2 transitions within about 0.03 eV of the lowest. The first one at that point whose mean Kane energy is 1 eV or more lies 0.87 eV higher.", "Averaged over polarisations, absorption reaches 1 per μm (10⁴ cm⁻¹) at 12.19 eV, which is 0.94 eV above the band gap of 11.26 eV, and 10 per μm at 12.62 eV. At 589 nm (2.10 eV) there is none. Direct absorption that is under 1 per μm, but can still matter in a thick piece, begins at the least direct gap of 11.52 eV.", "The polarisations' onsets lie close together: their spread, from where one reaches 1 per μm to where all do, is 0.03 eV.", "Up to 19 eV, the mean ε₂ has peaks of 4.8 at 14.3 eV and 2.2 at 18.1 eV.", "With the ions held, the mean permittivity is 2.34 in the static limit, for a long-wave index of 1.53 and a birefringence of 0.011. At 589 nm the mean refractive index is 1.54 (1.54 across c and 1.53 along c), with a birefringence of 0.012. The mean index rises by 0.0041 from 656 to 486 nm, for an Abbe number of 131.6.", "So wide a gap takes little sunlight: a film 500 nm thick would have a limiting efficiency of 0.0%."]}, "run_times": {"this_calculation": ["G₀W₀@r²SCAN quasiparticle energies with their ground state, 6 runs (6 atoms): from 3 s (2×2×2 k-mesh, 159 bands, 100 eV screening cutoff) to 2.2 min (2×2×2 k-mesh, 1,161 bands, 400 eV screening cutoff) on 4 vCPUs (AMD EPYC), summing to 5.7 min.", "r²SCAN single point with band energies (6 atoms, 144 k-points, bands at 22 k-points): 2 s on 4 vCPUs (AMD EPYC).", "r²SCAN single point with independent-particle optics, 2 runs (6 atoms, 245 k-points): 8 s (1 k-point for the optics, 14 empty bands) and 16 s (19 empty bands) on 4 vCPUs (AMD EPYC).", "Together these used 25 vCPU-minutes."]}}